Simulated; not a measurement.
{"formula": "Li2GeO3", "space_group": "Cmc2_1", "property": "the optical frequencies, with the atoms that move in each", "method": {"name": "lattice dynamics at Γ, starting from the crystal as relaxed in HSE06+D3", "program": "our DFT code", "run_in": "HSE06+D3", "as_run": ["Our DFT code calculated the vibrations at Γ by perturbation theory in HSE06+D3, for the relaxed crystal. The force constants come from a coarser k-mesh than usual, and are corrected by the change that r²SCAN shows between the two."], "in_general": "The harmonic frequencies at the zone centre of the primitive cell are calculated in the ground state's own method and magnetic order, for a metal or an insulator. They leave out the longitudinal shift, anharmonicity and the rest of the zone, so they can't show that a crystal is stable. Against 15 or more crystals' measurements, r²SCAN's and HSE06's highest frequency was typically 2 or 3% off, more if soft. Our DFT code gives the force constants, or VASP the forces on displaced atoms, from which our own scripts take them. The scripts impose the crystal's symmetry and the acoustic sum rule, and find the modes."}, "notes": ["Our DFT code calculated the vibrations at Γ by perturbation theory in HSE06+D3, for the relaxed crystal. The force constants come from a coarser k-mesh than usual, and are corrected by the change that r²SCAN shows between the two."], "structure": {"cell": {"a": 9.475, "b": 5.378, "c": 4.79}, "sites": [["Li", "8b", 0.1759, 0.1589, 0], ["Ge", "4a", 0, 0.3194, 0.4928], ["O", "4a", 0, 0.3636, 0.8662], ["O", "8b", 0.1542, 0.1796, 0.3973]], "relaxed_in": "HSE06+D3", "starting_structure": "a measured one from the Crystallography Open Database"}, "values": {"lowest_optical_vibration_at_Γ_in_cm⁻¹": 158, "highest_vibration_at_Γ_without_the_longitudinal_shift_in_cm⁻¹": 836}, "notes_on_the_results": {"notes": ["Optical vibrations at Γ in cm⁻¹, each with the element that has the largest share of its kinetic energy: 158 (63% Ge), 177 (52% Ge), 259 (88% O), 260 (72% Ge), 271 (86% O), 274 (40% O), 292 (54% O), 304 (61% O), 314 (76% O), 333 (59% O), 362 (72% Li), 384 (81% Li), 388 (68% Li), 392 (50% O), 408 (60% O), 415 (72% O), 420 (69% O), 462 (75% Li), 479 (75% Li), 486 (82% Li), 515 (77% O), 517 (82% Li), 532 (91% Li), 534 (91% Li), 535 (73% Li), 537 (75% Li), 584 (81% O), 704 (93% O), 748 (88% O), 822 (97% O), 835 (79% O), 836 (79% O), 836 (92% O). In a polar crystal these are the transverse frequencies.", "Each element's frequency in cm⁻¹, if one of its atoms moved in every primitive cell, all in step, with the other atoms held, as a root mean square over sites and directions: Li 445, Ge 372 and O 534. The root mean square of all the frequencies at Γ, with the three acoustic ones as zero, is 481 cm⁻¹."]}, "run_times": {"this_calculation": ["Our DFT code, HSE06+D3 DFPT Γ-point phonons with their ground state (12 atoms, 36 k-points): 6.4 min on 16 vCPUs (Intel Xeon).", "Our DFT code, r²SCAN DFPT Γ-point phonons with their ground state (12 atoms, 36 k-points): 3.5 min on 4 vCPUs (AMD EPYC).", "Our DFT code, r²SCAN DFPT Γ-point phonons with their ground state (12 atoms, 96 k-points): 53 s on 16 vCPUs (AMD EPYC).", "Together these used 2.2 vCPU-hours."]}}